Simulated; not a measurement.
{"formula": "Mn2Co2NiPtGa2", "space_group": "P-4m2", "property": "magnetic ground state among collinear orders", "method": {"name": "r²SCAN", "program": "dft", "known_error": "On metals of V to Ni other than oxides and halides in our tests, it told rightly whether a magnet has a net moment or is an antiferromagnet in 82 of 96, made strong magnets' net moments 14% too large on average, and gave moments to 13 of 22 that have no magnetic order. Its competing phases and elements may have used any of our builds. Put on one zero, their energies agreed within 0.13 meV per atom in nine of ten, but about one magnetic run in fifty ended in another state."}, "notes": ["The moments are spins alone, and a site's is that within a sphere whose radius is about 0.4 of its atom's shortest bond.", "A label such as Co1 counts that element's sites, in the structure's order.", "The values with spin–orbit coupling rest on a further run, with no atom moved and the spins started along c. All the others leave it out.", "The polarisation is averaged over about 0.1 eV.", "Moments that are too large can reverse the polarisation's sign, as they do in iron.", "In our tests r²SCAN made most magnetic metals' net moments too large, a few by over half. A weak moment can be several times too large, and even a large one may not be real."], "caution": "Some of these results are doubtful; see the notes after them.", "values": {"magnetic_order": "ferromagnetic", "kind_of_order_is_decided_in_this_method": true, "net_moment_μB_per_formula_unit": 10.19, "magnetisation_T": 1.18, "site_moments_μB": {"Mn": 3.49, "Co1": 1.4, "Co2": 1.45, "Ni": 0.58, "Pt": 0.21, "Ga": -0.06}, "spin_polarisation_at_fermi_level_percent": 55, "with_spin_orbit": {"sizes_of_spin_moments_μB": {"Mn": 3.49, "Co": 1.42, "Ni": 0.58, "Pt": 0.2}, "net_spin_moment_μB_per_formula_unit": 10.18}, "without_it_on_the_same_k_points": {"sizes_of_spin_moments_μB": {"Mn": 3.49, "Co": 1.42, "Ni": 0.58, "Pt": 0.2}, "net_spin_moment_μB_per_formula_unit": 10.18}, "list_of_orders": [{"order": "parallel spins", "energy_meV_per_magnetic_atom": 0}, {"order": "spins opposed in none of the Co1–Mn pairs at 2.50 Å, half of the Co2–Mn pairs at 2.58 Å and half at 4.83 Å", "energy_meV_per_magnetic_atom": 85}, {"order": "spins opposed in half of the Co1–Mn pairs at 2.50 Å, none of the Co2–Mn pairs at 2.58 Å and all at 4.83 Å", "energy_meV_per_magnetic_atom": 113}, {"order": "spins opposed in all of the Co1–Mn pairs at 2.50 Å, all of the Co2–Mn pairs at 2.58 Å and all at 4.83 Å", "energy_meV_per_magnetic_atom": 283}]}, "structure": {"cell": {"a": 4.132, "c": 5.908}, "sites": [["Mn", "2g", 0, 0.5, 0.2384], ["Co", "1a", 0, 0, 0], ["Co", "1c", 0.5, 0.5, 0.5], ["Ni", "1b", 0.5, 0.5, 0], ["Pt", "1d", 0, 0, 0.5], ["Ga", "2g", 0, 0.5, 0.7613]], "relaxed_in": "r²SCAN", "starting_structure": "a calculated one from the Open Quantum Materials Database"}, "ground_state": {"method": "r²SCAN", "program": "dft", "energy_above_hull_meV_per_atom": 0}, "notes_on_the_results": {"notes": ["By their coarse meshes of k-points, the list's energies can be several meV off.", "This is the lowest state found from 13 collinear starts. The list's distances and energies, per Mn or Co or Ni atom, are from rougher runs with fewer k-points, on the structure relaxed from parallel spins. With the two compared states relaxed and with the full k-points, the best other state of short period (spins opposed in none of the Co1–Mn pairs at 2.50 Å, all of Co2–Mn at 2.58 Å and all at 4.83 Å) lies 112 meV per Mn or Co or Ni atom higher. An order that turns over less often, as with two layers up and two down, or unevenly, as with one spin in four, lies closer to parallel spins, at +85 meV per Mn or Co or Ni atom in the rougher runs, but isn't counted as the best other state. The list leaves out further states, from +117 up."]}}